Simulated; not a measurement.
{"formula": "BaOsO5", "space_group": "Imm2", "property": "spin–orbit splittings at the band edges", "method": {"name": "r²SCAN with spin–orbit coupling", "program": "dft", "known_error": "In our tests on 11 semiconductors with no atom heavier than tellurium, r²SCAN's split-off energies were typically 5% under the measured ones (in Carrier and Wei, arXiv:cond-mat/0403409), while its gaps are usually too narrow, and its spin splittings have had only one test against measurement (Sakano et al., arXiv:1205.3005)."}, "notes": ["The bands, and so the gap, were made self-consistent with spin–orbit coupling, with no atom moved.", "Coordinates of k are in the reciprocal axes of the conventional cell.", "The remaining notes are on the crystal's structure and ground state.", "The gap in r²SCAN is typically 20 to 30% too narrow, by our tests."], "structure": {"cell": {"a": 6.467, "b": 8.643, "c": 4.605}, "sites": [["Ba", "2a", 0, 0, 0], ["Os", "2b", 0, 0.5, 0.0698], ["O", "2b", 0, 0.5, 0.4451], ["O", "4c", 0.2254, 0, 0.4954], ["O", "4d", 0, 0.3034, 0.9586]], "relaxed_in": "r²SCAN", "starting_structure": "a calculated one from the Alexandria database"}, "values": {"r²SCAN_gap_without_the_coupling_eV": 1.66, "r²SCAN_gap_with_the_coupling_eV": 1.61, "valence_top_at": "Γ", "conduction_bottom_at": "near k = (0.17, 0, 0)", "valence_spin_splitting_meV": 0, "valence_spin_splitting_coefficient_α_eV_Å": "under 0.05", "conduction_spin_splitting_meV": 30, "conduction_spin_splitting_coefficient_α_eV_Å": 0.11}, "ground_state": {"method": "r²SCAN", "program": "dft", "energy_above_hull_meV_per_atom": 50, "magnetic_order": "none"}, "notes_on_the_results": {"notes": ["Without the coupling, neither edge is a threefold level that lies clear of the other bands, so no split-off energy is given.", "Spins at the valence edge: the band's two branches lie within 1 meV of each other. Near Γ they have no splitting that is linear in k, or one with a coefficient under 0.05 eV Å.", "Spins at the conduction edge: the band's two branches lie 30 meV apart. The edge lies 0.162 Å⁻¹ from Γ, where time reversal makes them meet, and 10 meV lower than the band there. Near Γ they part by 2αk, with a linear coefficient α of 0.11 eV Å along [1 0 0] and next to nothing across it. The spins keep mostly to one axis, along [0 1 0]. Their component along it makes up 98% of their squared length, with each direction of k weighted by its splitting squared. Rashba's pattern makes up 64% of the spins' squared length, with the same weights.", "The remaining notes are on the crystal's structure and ground state.", "The crystal lies 50 meV per atom above another structure of this formula, one from our own calculations in space group R32."]}, "run_times": {"this_property": ["r²SCAN+SOC single point with band energies (7 atoms, 72 k-points, with a search for the band edges over many further k-points): 21 s on 16 vCPUs (Intel Xeon)."]}}